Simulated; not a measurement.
{"material": "amorphous As₁₁Te₈₉", "family": "selector and phase-change alloys", "design": {"base": "Te", "second": "As", "second_percent": 11, "third": null, "third_percent": 0, "fourth": null, "fourth_percent": 0}, "nominal_atomic_percent": {"As": 11.0, "Te": 89.0}, "method": "One cell of this glass. A learned potential (a NEP) made a melt of about 100 atoms at 1400 K. The DFT code then cooled it on r²SCAN+rVV10's own forces, from 1200 to 300 K at 14 K/ps under 0.3 GPa, at Γ, with large-core PAW datasets, a cutoff of 300 eV, a smearing of 0.15 eV, steps of 12 fs and a loose convergence of the electrons. It then relaxed the atoms and the volume at 0 K, with its usual datasets. One cell's values scatter about the glass's. The load was chosen to bring six trial glasses near their measured densities when a learned potential cooled them. So fast a quench leaves more disorder than a real glass has, and the composition may really crystallise or unmix. The DFT code calculated the cells in r²SCAN+rVV10 at Γ, without spin. A cell counts as relaxed if no force is over 0.15 eV/Å. A learned potential proposes how the ions follow a strain or a field, and directions in which it slides are pinned. That can leave one cell's modulus a fifth too high. The moduli are Voigt's averages, an upper bound. Neighbours are counted within 0.4 Å of the sum of their covalent radii but not across four-membered rings, and their means are over the atoms. The mean bond length averages each kind of bond's median. The formation energy is from the elements' crystals, in the same build and at the same cutoff but on their own k-meshes, with no correction. The electrons' responses are plain r²SCAN's. ε∞ and the Born charges are by perturbation theory, on a shifted 2×2×2 mesh. The spectrum is the DFT code's, of independent electrons on a 2×2×2 mesh, with the empty bands raised by HSE06's shift. Tauc's line is fitted where α is 100,000 to 400,000 per cm. The index is at 1550 nm, from that spectrum alone. The index leaves out the defects' absorption, below the Tauc gap or under 0.25 eV in r²SCAN. A nearly gapless cell's index can be a fifth from the others'. The gap between a cell's HSE06 levels is left out where its gap at Γ in r²SCAN+rVV10 is under 0.25 eV, as such a cell may have a lower state with spin.", "check_against_measurements": "None of these values has been checked against measurements.", "atoms_in_the_cell": {"As": 10, "Te": 88}, "density_g_per_cm3": 5.52, "youngs_modulus_gpa": null, "mean_coordination": 2.184, "mean_bond_length_angstrom": 2.76, "formation_energy_ev_per_atom": 0.122, "refractive_index": 4.302, "tauc_gap_ev": 0.771, "bulk_modulus_gpa": null, "shear_modulus_gpa": null, "hse06_gap_between_levels_at_gamma_ev": null, "failures": ["It gave no response to a field. Its gap in r²SCAN is under 0.25 eV, at Γ or on a 2×2×2 mesh, which is too narrow for a response to a field."], "structure_relaxed_by_dft": {"cubic_cell_side_angstrom": 15.331, "positions_angstrom": {"As": [[13.941, 15.326, 12.083], [6.379, 6.198, 0.398], [10.611, 13.346, 1.9], [15.312, 4.464, 11.649], [6.338, 4.759, 3.299], [5.578, 8.571, 6.559], [5.526, 2.351, 9.827], [11.74, 0.265, 15.145], [4.189, 3.653, 13.476], [13.363, 3.554, 10.386]], "Te": [[11.385, 10.915, 1.306], [0.684, 10.85, 14.071], [13.053, 0.822, 6.611], [1.232, 13.822, 9.285], [0.716, 5.787, 5.375], [1.032, 3.862, 7.386], [7.282, 8.955, 2.494], [15.239, 12.02, 7.648], [5.237, 1.481, 12.293], [13.206, 8.51, 11.338], [4.314, 4.619, 6.59], [6.374, 2.015, 0.67], [8.252, 3.444, 2.067], [2.099, 0.198, 6.7], [14.406, 8.099, 3.4], [0.285, 8.155, 14.644], [15.04, 14.263, 1.051], [3.831, 11.862, 8.978], [12.586, 5.703, 4.342], [11.525, 12.455, 6.52], [1.126, 8.106, 6.871], [9.198, 0.291, 4.476], [8.285, 13.543, 0.672], [9.333, 8.784, 6.842], [12.836, 11.762, 9.0], [2.109, 13.928, 12.716], [8.581, 7.488, 11.023], [13.694, 4.765, 8.057], [6.502, 12.656, 12.731], [3.932, 13.572, 5.864], [0.285, 6.506, 10.01], [10.568, 3.826, 5.461], [14.978, 2.214, 1.422], [12.964, 10.042, 4.972], [12.113, 1.722, 12.893], [14.238, 13.604, 3.582], [1.816, 2.877, 10.535], [11.709, 8.786, 8.801], [0.963, 10.31, 11.323], [13.294, 8.016, 0.845], [3.669, 11.349, 11.754], [6.58, 3.428, 5.56], [2.272, 7.756, 11.565], [3.99, 14.396, 14.732], [3.706, 4.924, 11.236], [8.975, 11.493, 7.407], [13.025, 13.328, 14.59], [7.637, 6.862, 4.281], [4.461, 11.908, 1.99], [1.972, 10.683, 2.131], [1.028, 11.902, 4.4], [6.224, 14.669, 7.081], [8.549, 7.67, 0.162], [10.85, 1.966, 7.913], [2.89, 4.491, 1.661], [8.415, 12.016, 10.745], [5.72, 11.1, 4.331], [3.246, 9.319, 5.531], [5.519, 15.256, 2.361], [10.813, 12.262, 12.212], [15.292, 2.593, 4.159], [0.543, 0.9, 13.575], [9.586, 5.572, 12.751], [11.796, 4.296, 0.234], [9.166, 5.446, 7.281], [11.818, 0.985, 4.073], [14.556, 1.252, 9.738], [9.359, 15.33, 14.154], [6.67, 4.541, 13.694], [3.356, 7.116, 2.218], [10.836, 6.061, 2.212], [5.017, 15.093, 9.543], [5.088, 6.646, 8.282], [7.432, 10.365, 14.204], [11.413, 9.765, 13.093], [11.027, 6.02, 9.247], [9.442, 12.815, 4.192], [2.831, 0.507, 1.838], [8.226, 2.671, 9.77], [4.368, 7.705, 15.004], [10.733, 14.774, 9.136], [2.665, 1.954, 4.452], [6.13, 10.24, 8.546], [10.528, 9.652, 3.663], [8.424, 15.3, 10.473], [12.29, 6.165, 13.507], [6.4, 8.567, 12.361], [0.255, 4.877, 0.831]]}}, "notes_on_the_results": {"why_null": "Values of hse06_gap_between_levels_at_gamma_ev that aren't known to be sound are left out. Values of youngs_modulus_gpa, bulk_modulus_gpa and shear_modulus_gpa that aren't known to be sound are left out."}, "run_times": ["melt and quench on a learned NEP in LAMMPS, and an anneal on PET-MAD-S 1.6, of which only 4 hot melts are used here, 6 runs (97 to 104 atoms): 796 to 1,253 s each on 4 vCPUs (AMD EPYC).", "r²SCAN+rVV10 dynamics in the DFT code, for one of a quench's four stages, 16 runs (97 to 104 atoms): 138 to 254 s each on one H100.", "r²SCAN+rVV10 relaxation, 4 runs (97 to 104 atoms): 258 to 444 s each on 8 vCPUs (AMD EPYC).", "r²SCAN optical spectrum and HSE06 levels in the DFT code, 4 runs (97 to 104 atoms): 148 to 199 s each on 16 vCPUs (AMD EPYC).", "r²SCAN+rVV10 elastic constants in the DFT code, with the ions' moves proposed by the learned potential PET-MAD-S 1.6, 4 runs (97 to 104 atoms): 230 to 403 s each on 16 vCPUs (AMD EPYC).", "r²SCAN response to a field in the DFT code, 3 runs (97 to 104 atoms): 38 to 43 s each on one H100.", "r²SCAN+rVV10 force constants in the DFT code, along moves proposed by the learned potential PET-MAD-S 1.6, 3 runs (97 to 104 atoms): 177 to 221 s each on 16 vCPUs (AMD EPYC, Intel Xeon)."]}